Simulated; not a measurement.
{"formula": "AlH5C6OCl2", "space_group": "P-1", "property": "Bader charges", "method": {"name": "r²SCAN+rVV10, with Bader's analysis of the density", "program": "our DFT code", "known_error": "In our tests on over 100 crystals, our DFT code's and VASP's mean charges of an element differed by 0.01 e in the median, and by about 0.3 e at most, in perchlorates, where our DFT code's match a calculation with all the electrons."}, "notes": ["Sites are numbered by element in the order of the structure's list, and are given only where an element's atoms differ by 0.05 e or more.", "A Bader charge is not an oxidation state: in a salt it's usually smaller, and in an alloy it also counts how the atoms share the space.", "Our own script averages the atoms' charges, and gives any maximum of the density on a bond between two like atoms of a non-metal or metalloid to those atoms.", "The remaining notes are on the crystal's structure and ground state.", "In a crystal of molecules, the gap in r²SCAN+rVV10 was typically 35 to 45% narrower than by G₀W₀ in our tests."], "values": {"mean_charges_e": {"Al": 2.51, "H": 0.06, "C": 0.05, "O": -1.5, "Cl": -0.82}, "charges_of_unlike_sites_e": {"C1": 0.0, "C2": 0.37, "C3": -0.01, "C4": 0.0, "C5": -0.02, "C6": -0.01}, "mean_basin_volumes_Å3": {"Al": 4.2, "H": 6.8, "C": 10.7, "O": 14.7, "Cl": 35.7}}, "structure": {"cell": {"a": 7.238, "b": 7.849, "c": 8.419, "alpha": 117.23, "beta": 111.87, "gamma": 94.24}, "sites": [["Al", "2i", 0.049, 0.3978, 0.1004], ["H", "2i", 0.0288, 1.0034, 0.2121], ["H", "2i", 0.1962, 0.3241, 0.5373], ["H", "2i", 0.3322, 0.7022, 0.5035], ["H", "2i", 0.4257, 0.3349, 0.8484], ["H", "2i", 0.4898, 0.022, 0.83], ["C", "2i", 0.1327, 0.0084, 0.3471], ["C", "2i", 0.1722, 0.8363, 0.3409], ["C", "2i", 0.2258, 0.1885, 0.531], ["C", "2i", 0.2999, 0.8381, 0.5119], ["C", "2i", 0.354, 0.1942, 0.705], ["C", "2i", 0.3899, 0.0189, 0.6951], ["O", "2i", 0.0802, 0.6545, 0.1557], ["Cl", "2i", 0.1563, 0.6875, 0.8097], ["Cl", "2i", 0.327, 0.3211, 0.1741]], "relaxed_in": "r²SCAN+rVV10", "starting_structure": "a measured one from the Crystallography Open Database"}, "ground_state": {"method": "r²SCAN+rVV10", "program": "our DFT code", "energy_above_hull_meV_per_atom": 161, "magnetic_order": "none"}, "run_times": {"this_property": ["Our DFT code, r²SCAN+rVV10 single point with Bader charges (30 atoms, 120 k-points): 24 s on 16 vCPUs (AMD EPYC)."]}}